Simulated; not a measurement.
{"formula": "BaI2", "space_group": "Pnma", "property": "relaxed structure and ground state", "method": {"name": "vdW-DF2", "program": "VASP 6.6.1", "in_general": "The crystal is relaxed with density functional theory in VASP, a plane-wave PAW code, using vdW-DF2, a nonlocal van der Waals functional, with spin. DFT starts from a learned potential's guess (PET-MAD or PET-OMat) where that lies near the starting structure, and from the starting structure too where the guess goes far. A few collinear magnetic orders are tried wherever a moment survives, and the relaxation keeps the starting symmetry unless such an order lowers it. All this is at 0 K, for perfectly ordered crystals, without zero-point energy, spin–orbit coupling or a Hubbard U. VASP gives the energies, forces and stresses, and our own optimiser moves the atoms and the cell, with the stress corrected for the finite cutoff.", "caveats": ["Spin–orbit coupling, which is left out, may narrow this gap. In our tests on 207 iodides, pooled over methods from PBE and r²SCAN to hybrids and G₀W₀, it took 0.2 eV off the gap in the median, and up to 0.5."]}, "structure": {"cell": {"a": 9.181, "b": 5.492, "c": 11.03}, "sites": [["Ba", "4c", 0.2459, 0.25, 0.1139], ["I", "4c", 0.0225, 0.25, 0.8343], ["I", "4c", 0.1428, 0.25, 0.4261]], "relaxed_in": "vdW-DF2", "starting_structure": "a measured one from the Crystallography Open Database", "before_relaxation": {"space_group": "Pnma", "cell": {"a": 8.922, "b": 5.304, "c": 10.695}, "sites": [["Ba", "4c", 0.2366, 0.25, 0.1215], ["I", "4c", 0.029, 0.25, 0.8387], ["I", "4c", 0.1393, 0.25, 0.4265]]}}, "values": {"volume_Å3_per_atom": 46.35, "density_g_per_cm3": 4.67, "formation_energy_eV_per_atom": -1.93, "band_gap_eV": 3.4, "least_direct_gap_eV": 3.42, "magnetic_order": "none"}, "measured": ["Measured at an unlisted temperature: a = 8.922 Å, b = 5.304 Å and c = 10.695 Å (Brackett et al., Journal of Physical Chemistry 67, 2132, 1963; COD 1527184). The relaxed volume is 9.9% larger. In the measured cell, the relaxed fractional coordinates put every atom within 0.12 Å of its measured place."], "notes_on_the_results": {"notes": ["Relaxed BaI₂: space group Pnma, 12 atoms in the primitive cell, 46.35 Å³ per atom, 4.67 g/cm³", "Neighbours: Ba has 9 I (7 at 3.57 to 3.73 and 2 at 4.24 Å). I1 has 5 Ba (1 at 3.70, 2 at 3.73 and 2 at 4.24 Å). I2 has 4 Ba (1 at 3.57, 2 at 3.59 and 1 at 3.67 Å).", "Formation energy: −1.930 eV per atom, from bcc Ba (space group Im-3m) and solid I₂ (space group Cmce).", "Magnetism: no moments survive from a start with parallel spins.", "Band gap (vdW-DF2): 3.40 eV, indirect, from a point near k = (0.33, 0.22, 0) to Γ. The least direct gap is 3.42 eV, at Γ. Spin–orbit coupling, which is left out, may narrow this gap. In our tests on 207 iodides, pooled over methods from PBE and r²SCAN to hybrids and G₀W₀, it took 0.2 eV off the gap in the median, and up to 0.5. Here k is in the reciprocal axes of the conventional cell."]}, "run_times": {"this_calculation": ["VASP, vdW-DF2 single point (12 atoms, 8 k-points, spin-polarised, light settings): 71 s on 16 vCPUs (AMD EPYC).", "The learned potential PET-OMat, finite-difference Hessian to precondition DFT's relaxation, 2 runs (12 atoms): 10 to 12 s each on 4 vCPUs (AMD EPYC).", "VASP, vdW-DF2 relaxation, 2 runs (12 atoms): 5.1 min (54 k-points, 3 steps) and 5.9 min (8 k-points, 6 steps) on 16 vCPUs (AMD EPYC).", "VASP, vdW-DF2 single point with band energies (12 atoms, 24 k-points, bands at 72 k-points): 5.4 min on 16 vCPUs (Intel Xeon).", "Together these used 4.7 vCPU-hours."]}}